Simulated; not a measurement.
{"formula": "La2Ir3Al9", "space_group": "Cmcm", "property": "electric field gradients and quadrupole couplings", "method": {"name": "r²SCAN", "program": "dft", "known_error": "These runs use's own PAW data, which differ from the ground state's."}, "notes": ["The gradients are for atoms at rest. Vzz is the tensor's principal value of largest size. A coupling is the size of eQVzz/h, for the isotope's tabulated quadrupole moment Q (Stone, IAEA, INDC(NDS)-0833, 2021). A site's number counts its element's sites in the structure's order.", "Spin–orbit coupling is left out, which can move the gradients at and beside Ir. In our tests it moved some heavy elements' by next to nothing, and Bi's in Bi₂Se₃ by over half."], "caution": "Some of these results are doubtful; see the notes after them.", "structure": {"cell": {"a": 13.16, "b": 7.704, "c": 9.638}, "sites": [["La", "8g", 0.162, 0.1672, 0.25], ["Ir", "4a", 0, 0, 0], ["Ir", "8e", 0.3294, 0, 0], ["Al", "4c", 0, 0.8667, 0.25], ["Al", "8f", 0, 0.3348, 0.0395], ["Al", "8g", 0.1025, 0.5585, 0.25], ["Al", "16h", 0.1657, 0.1697, 0.572]], "relaxed_in": "r²SCAN", "starting_structure": "a calculated one from the Materials Project"}, "values": {"sites": {"La": {"Vzz_1e21_V_per_m2": -1.89, "asymmetry": 0.69, "isotope": "139La", "quadrupole_coupling_size_MHz": 9.42, "highest_NQR_line_MHz": 1.92}, "Ir1": {"Vzz_1e21_V_per_m2": -2.88, "asymmetry": 0.85, "Vzz_axis": "towards a neighbouring Al", "isotope": "191Ir", "quadrupole_coupling_size_MHz": 56.9, "highest_NQR_line_MHz": 31.7}, "Ir2": {"Vzz_1e21_V_per_m2": 1.79, "asymmetry": 0.98, "isotope": "191Ir", "quadrupole_coupling_size_MHz": 35.3, "highest_NQR_line_MHz": 20.3}, "Al1": {"Vzz_1e21_V_per_m2": 1.88, "asymmetry": 0.65, "isotope": "27Al", "quadrupole_coupling_size_MHz": 6.67, "highest_NQR_line_MHz": 1.87}, "Al2": {"Vzz_1e21_V_per_m2": 4.67, "asymmetry": 0.02, "isotope": "27Al", "quadrupole_coupling_size_MHz": 16.6, "highest_NQR_line_MHz": 4.97}, "Al3": {"Vzz_1e21_V_per_m2": 2.15, "asymmetry": 0.6, "isotope": "27Al", "quadrupole_coupling_size_MHz": 7.64, "highest_NQR_line_MHz": 2.16}, "Al4": {"Vzz_1e21_V_per_m2": 2.46, "asymmetry": 0.03, "isotope": "27Al", "quadrupole_coupling_size_MHz": 8.7, "highest_NQR_line_MHz": 2.61}}}, "ground_state": {"method": "r²SCAN", "program": "dft", "energy_above_hull_meV_per_atom": 0, "magnetic_order": "none"}, "notes_on_the_results": {"notes": ["At Ir1, a coarser mesh of k-points changes the gradient by 13%.", "At Ir2, a coarser mesh of k-points changes the gradient by 20%.", "By Löwdin's projections in the DFT code, Ir1's d orbitals hold 8.12 electrons, and dxy + dx²−y² − (dxz + dyz)/2 − dz² is −0.03, with z along the axis of Vzz; Ir2's d orbitals hold 8.13 electrons, and dxy + dx²−y² − (dxz + dyz)/2 − dz² is +0.02, with z along the axis of Vzz. These counts move charge from anions to cations, so they compare only between sites with like neighbours, and to about 0.03 electron. A positive imbalance makes Vzz more positive, but uneven p orbitals, which aren't counted, often outweigh it.", "The gradient at Ir1 and Ir2 is less sure than the known error says.", "At La, Al1, Al2, Al3 and Al4, a coarser mesh of k-points may change the gradient by up to a quarter, or by 0.04 × 10²¹ V/m² where it is small.", "Where the asymmetry is near 1, Vzz's sign and axis say little."]}, "run_times": {"this_property": ["r²SCAN single point with electric field gradients (28 atoms, 240 k-points): 4.0 min on 4 vCPUs (Intel Xeon).", "r²SCAN single point with electric field gradients on a coarser k-mesh as a check (28 atoms, 128 k-points): 57 s on 4 vCPUs (Intel Xeon).", "r²SCAN single point (28 atoms, 180 k-points): 26 s on 16 vCPUs (AMD EPYC).", "Together these used 27 vCPU-minutes."]}}